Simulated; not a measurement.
{"formula": "Sr2SmBiO6", "space_group": "P2_1/c", "property": "band gap", "method": {"name": "HSE06, without phonons or spin–orbit coupling, but for the values that name the coupling", "program": "our DFT code", "known_error": "In our tests on six semiconductors with 4f electrons in the core, HSE06's gap was narrower than the measured one, mostly an edge of absorption, by 0.35 eV on average and by up to 0.6."}, "notes": ["Real 4f levels can lie within the gap, and absorb light below it.", "Coordinates of k are in the reciprocal axes of the conventional cell.", "The remaining notes are on the crystal's structure and ground state.", "Sm is calculated as trivalent, with its 4f electrons held in the core, so their moment and levels are left out. Its PAW file is pslibrary's, regenerated with an added f projector that was set by agreement with VASP.", "Sm's empty 4f level may really lie below the conduction band, and narrow the gap.", "The ground state's values with spin–orbit coupling are our DFT code's without it, plus the changes that VASP finds in r²SCAN, since our DFT code can't add it with our PAW files that hold 4f electrons in the core."], "caution": "The crystal's structure or ground state is in some doubt; see the notes after the results.", "structure": {"cell": {"a": 5.935, "b": 6.086, "c": 10.327, "beta": 124.85}, "sites": [["Sr", "4e", 0.2623, 0.0464, 0.7498], ["Sm", "2a", 0, 0, 0], ["Bi", "2d", 0.5, 0, 0.5], ["O", "4e", 0.164, 0.0374, 0.2624], ["O", "4e", 0.2655, 0.6944, 0.0502], ["O", "4e", 0.3648, 0.2161, 0.0548]], "relaxed_in": "r²SCAN", "starting_structure": "a calculated one from the Materials Project"}, "values": {"band_gap_eV": 3.66, "gap_type": "indirect", "valence_top_at": "zone-boundary point k = (0, 0.5, 0.5)", "conduction_bottom_at": "Γ", "least_direct_gap_eV": 3.94, "least_direct_gap_at": "Γ", "band_gap_with_spin_orbit_eV": 3.65, "least_direct_gap_with_spin_orbit_eV": 3.96}, "ground_state": {"method": "r²SCAN", "program": "our DFT code", "energy_above_hull_meV_per_atom": 0, "band_gap_eV": 2.64, "band_gap_with_spin_orbit_eV": 2.63, "magnetic_order_without_4f_moments": "none"}, "notes_on_the_results": {"notes": ["The gap with spin–orbit coupling is HSE06's, less the 0.01 eV that the coupling takes from the gap in VASP's r²SCAN on this structure. That is only an estimate. The least direct gap with it is estimated in the same way. The coupling can't be added in our DFT code, since our PAW files with 4f electrons in the core are only scalar-relativistic.", "The remaining notes are on the crystal's structure and ground state.", "Learned potentials relaxed some other structures of this formula and put them higher, and DFT didn't calculate them, so one may still be lower."]}, "run_times": {"this_property": ["Our DFT code, HSE06 single point with band energies (20 atoms, 36 k-points, bands at 8 k-points): 4.9 min on 16 vCPUs (Intel Xeon)."]}}